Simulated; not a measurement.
{"formula": "GdMoO4", "space_group": "I4_1/amd", "property": "dielectric response", "method": {"name": "r²SCAN+U (U = 2.7 eV on Mo) finite displacements for the vibrations and the Born charges, by forces and Berry phases, and HSE06 perturbation theory for the electronic permittivity, at 0 K, in its magnetic order and averaged over that order's domains", "program": "dft", "known_error": "In our tests of this method on magnetic insulators in which HSE06 gave a value, most of them with a U, the electronic permittivity was typically 5% from the measured one (12 crystals, whose mean errors reached 10%), and the static one typically 7% (15, many measured at room temperature, whose mean errors reached 21%), but no tested crystal had a moment on a 4d or 5d metal."}, "notes": ["Perturbation theory here doesn't take r²SCAN with spin, so the electronic permittivity is HSE06's, on the same structure.", "The indices and the reflectance, at normal incidence, hold well below the gap and above the vibrations, and the polarisability is by Clausius and Mossotti's relation. A single permittivity is a mean over directions, and the single index and the reflectance follow from the mean electronic permittivity. The principal indices are listed lowest first, and the birefringence is their spread.", "Tensors have x along a and y in the plane of a and b, and a Born tensor is that of the atom at its site's listed position, with a row for each direction of the field.", "The listed frequencies are harmonic, at Γ and transverse, with each degenerate set given once, and a negative one is imaginary. Stability away from Γ wasn't calculated.", "The remaining notes are on the crystal's structure and ground state.", "The gap in r²SCAN+U may be too narrow, but a U on Mo or W can also open a gap in a crystal that is really a metal.", "r²SCAN+U can choose the wrong magnetic order, or give one to a crystal that really has none."], "caution": "Some of these results are doubtful; see the notes after them.", "values": {"static_permittivity": null, "electronic_permittivity": 3.99, "ionic_permittivity": null, "refractive_index": 2.0, "principal_refractive_indices": [1.937, 1.937, 2.112], "birefringence": 0.176, "reflectance_below_the_gap": 0.111, "electronic_polarisability_Å3_per_formula_unit": 10.6, "static_permittivity_tensor": null, "electronic_permittivity_tensor": [[3.75, 0, 0], [0, 3.75, 0], [0, 0, 4.46]], "born_charges_e": [{"site": "Gd", "mean": 4.55, "tensor": [[4.43, 0, 0], [0, 4.43, 0], [0, 0, 4.78]]}, {"site": "Mo", "mean": 4.52, "tensor": [[4.26, 0, 0], [0, 4.26, 0], [0, 0, 5.04]]}, {"site": "O", "mean": -2.27, "tensor": [[-1.04, 0, 0], [0, -3.31, -1.18], [0, -1.04, -2.45]]}], "infrared_active_frequencies_cm-1": [144, 181, 184, 251, 390, 651, 754], "permittivity_that_each_adds": null, "other_optical_frequencies_cm-1": [-327, -199, 69, 87, 114, 127, 150, 204, 206, 317, 351, 439, 442, 710, 782, 869, 888], "highest_polar_longitudinal_frequency_cm-1": 888}, "structure": {"origin_choice": 2, "cell": {"a": 7.276, "c": 6.691}, "sites": [["Gd", "4a", 0, 0.75, 0.125], ["Mo", "4b", 0, 0.25, 0.375], ["O", "16h", 0, 0.0654, 0.189]], "relaxed_in": "r²SCAN+U (U = 2.7 eV on Mo)", "starting_structure": "a guess, made by putting other elements into another crystal's structure, and relaxing or resizing it with learned potentials"}, "ground_state": {"method": "r²SCAN+U", "program": "dft", "energy_above_hull_meV_per_atom": 116, "magnetic_order": "antiferromagnetic"}, "notes_on_the_results": {"notes": ["The static permittivity is too unsure to count as a result. A vibration at Γ is imaginary, at 327i cm⁻¹, so in r²SCAN+U the crystal would distort, unless zero-point motion or heat holds it. The ions' response holds only at a minimum. Moving the atoms along the vibration at 327i cm⁻¹ would lower the space group to Fddd. As calculated, the static permittivity would be 13.5 in the plane of a and b and 14.2 along c, with a mean of 13.7.", "The lowest optical vibration's kinetic energy is 100% O, and the highest one's 100% O.", "Where the gap without exact exchange is narrow or closed, as it is here, HSE06's electronic permittivity can be far off.", "The structure's symmetry forbids piezoelectricity.", "For comparison, the crystal was relaxed again and calculated wholly in PBEsol, with a U of 4.38 eV on Mo. Its volume there is 1.5% smaller. Its gap on the k-mesh is then 0.75 eV. That gives a mean electronic permittivity of 4.89 and no firm static one, with the lowest vibration at 308i cm⁻¹. That relaxation, and any run in PBEsol with phonons or Berry phases, count in this record's times, but not in its values."]}, "run_times": {"this_property": ["r²SCAN+U finite-difference Γ-point phonons with their ground state (24 atoms, 72 k-points, spin-polarised): 6.8 min on 16 vCPUs (AMD EPYC).", "r²SCAN+U single point with Berry-phase polarisation, 15 runs (24 atoms, 150 k-points, spin-polarised): 15 to 95 s each on 16 vCPUs (AMD EPYC), summing to 16 min.", "HSE06 single point (24 atoms, 36 k-points, spin-polarised): 7.7 min on 16 vCPUs (AMD EPYC).", "HSE06 DFPT permittivity and Born charges with their ground state (24 atoms, 36 k-points, further k-points of its own for the field's response, spin-polarised): 7.2 min on 32 vCPUs (AMD EPYC).", "PBEsol+U single point, 4 runs (24 atoms, spin-polarised): from 15 s (3×3×3 k-mesh, light settings) to 23 s (36 k-points) on 4 vCPUs (AMD EPYC), summing to 72 s.", "PBEsol+U single point, 2 runs (24 atoms, spin-polarised): 17 s (120 k-points) and 19 s (128 k-points) on 16 vCPUs (AMD EPYC).", "PBEsol+U search for the lowest filling of the orbitals, 2 runs (24 atoms, 8 k-points, spin-polarised, light settings): 22 s to 2.7 min each on 4 vCPUs (AMD EPYC).", "PBEsol+U relaxation (24 atoms, 48 k-points, spin-polarised, 6 steps): 28 s on 16 vCPUs (AMD EPYC).", "PBEsol+U single point with band energies, 2 runs (24 atoms, 120 k-points, spin-polarised): 14 s (bands at 17 k-points) and 29 s (bands at 93 k-points) on 16 vCPUs (AMD EPYC).", "PBEsol+U DFPT Γ-point phonons, permittivity and Born charges with their ground state (24 atoms, 120 k-points, further k-points of its own for the field's response, spin-polarised): 6.8 min on 16 vCPUs (AMD EPYC).", "Together these used 15 vCPU-hours."]}}